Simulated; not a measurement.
{"formula": "KSrIrH6", "space_group": "F-43m", "property": "refractive index and optical absorption", "method": {"name": "r²SCAN by independent particles, moved to HSE06's gap, without excitons, local fields, phonons or spin–orbit coupling", "program": "dft", "known_error": "In our tests on 54 crystals with direct gaps over 1.2 eV, it missed the refractive index measured below the gap by 3% on average, while Abbe numbers were about a quarter too high, and absorption near the edge was often only half the measured."}, "notes": ["If p, d or f levels of Ir form a band edge, spin–orbit coupling mixes them, which can brighten a weak or forbidden transition, though not one that parity forbids.", "If this gap lies between the filled and the empty d levels of Ir, excitations within that shell can absorb light far below it.", "The onsets share the error of HSE06's gap. In our tests on nine compounds of Pd, Pt or Ir without moments, none an oxide, fluoride or chloride, HSE06 missed the measured gap by 0.3 eV on average, either way.", "The remaining notes are on the crystal's structure and ground state.", "The gap in r²SCAN is typically 20 to 30% too narrow, by our tests.", "With spin–orbit coupling a gap in r²SCAN is usually too narrow, so it needn't be nearer the real one than the gap without."], "caution": "Some of these results are doubtful; see the notes after them.", "values": {"refractive_index_at_long_wavelengths": 1.87, "electronic_permittivity": 3.48, "refractive_index_at_589_nm": 1.9, "abbe_number": 32, "onset_of_direct_absorption_at_1_per_μm_eV": 4.88, "onset_above_band_gap_eV": 0.3, "onset_of_direct_absorption_at_10_per_μm_eV": 5.49, "direct_absorption_at_589_nm_per_μm": 0, "efficiency_of_an_ideal_solar_cell_0.5_μm_thick_by_direct_absorption_percent": 0.0}, "structure": {"cell": {"a": 7.741}, "sites": [["K", "4a", 0, 0, 0], ["Sr", "4b", 0.5, 0.5, 0.5], ["Ir", "4c", 0.25, 0.25, 0.25], ["H", "24g", 0.0336, 0.25, 0.25]], "relaxed_in": "r²SCAN", "starting_structure": "a calculated one, made by putting other elements into a structure from the Materials Project or the Crystallography Open Database and relaxing it with the learned potential PET-OMat"}, "ground_state": {"method": "r²SCAN", "program": "dft", "energy_above_hull_meV_per_atom": 0, "magnetic_order": "none"}, "notes_on_the_results": {"notes": ["Every transition is moved up by 1.00 eV, which makes the least direct gap 4.59 eV, as in HSE06. That is also its band gap, to within 0.02 eV.", "The transition across r²SCAN's least direct gap, at X, is weak: its Kane energy 2|p|²/m is 0.10 eV, as a mean over polarisations. That is summed over the 2 transitions within about 0.03 eV of the lowest. The first transition at that point whose mean Kane energy is 1 eV or more lies 0.79 eV higher.", "Up to 12 eV, the mean ε₂, smoothed by 0.1 eV, has 5 peaks, of which the lowest in energy and the most prominent are 5.4 at 6.6 eV, 6.1 at 7.4 eV, 5.2 at 10.5 eV and 4.0 at 11.4 eV.", "Spin–orbit coupling, which is left out, narrows the least direct gap by 0.33 eV, and may move the onsets by as much."]}, "run_times": {"this_property": ["HSE06 single point (9 atoms, 4×4×4 k-mesh): 9 s on 16 vCPUs (Intel Xeon).", "r²SCAN single point with independent-particle optics (9 atoms, 5×5×5 k-mesh, 58 bands, k·p interpolation between the k-points): 19 s on 4 vCPUs (Intel Xeon).", "r²SCAN single point with independent-particle optics (9 atoms, 5×5×5 k-mesh, 1 k-point for the optics, 26 empty bands): 8 s on 4 vCPUs (Intel Xeon).", "Together these used 4.2 vCPU-minutes."]}}